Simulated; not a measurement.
{"formula": "LaBO3", "space_group": "R3m", "property": "refractive index and optical absorption", "method": {"name": "r²SCAN by independent particles, moved to HSE06's gap, without excitons, local fields, phonons or spin–orbit coupling", "program": "dft", "known_error": "In our tests on 54 crystals with direct gaps over 1.2 eV, it missed the refractive index measured below the gap by 3% on average, while Abbe numbers were about a quarter too high, and absorption near the edge was often only half the measured."}, "notes": ["r²SCAN misplaces the f levels of La, so the transitions from or to them are unreliable.", "Coordinates of k are in the reciprocal axes of the conventional cell.", "The remaining notes are on the crystal's structure and ground state.", "The gap in r²SCAN is typically 20 to 30% too narrow, by our tests."], "structure": {"cell": {"a": 5.126, "c": 8.057}, "sites": [["La", "3a", 0, 0, 0], ["B", "3a", 0, 0, 0.4484], ["O", "9b", 0.1539, 0.8461, 0.4381]], "relaxed_in": "r²SCAN", "starting_structure": "a calculated one from the Open Quantum Materials Database"}, "values": {"refractive_index_at_long_wavelengths": 1.85, "electronic_permittivity": 3.44, "refractive_index_at_589_nm": 1.88, "refractive_index_at_589_nm_by_polarisation": {"across c": 1.91, "along c": 1.82}, "birefringence_at_long_wavelengths": 0.082, "birefringence_at_589_nm": 0.087, "abbe_number": 54, "onset_of_direct_absorption_at_1_per_μm_eV": 6.47, "onset_above_band_gap_eV": 0.75, "onset_of_direct_absorption_at_10_per_μm_eV": 6.89, "direct_absorption_at_589_nm_per_μm": 0, "efficiency_of_an_ideal_solar_cell_0.5_μm_thick_by_direct_absorption_percent": 0.0}, "measured": ["Measured on LaBO3 (Pnma): refractive index 1.882 (at 589 nm, greatest principal value).", "Measured on LaBO3 (Pnma): refractive index 1.8 (at 589 nm, least principal value).", "Measured on LaBO3 (Pnma): refractive index 1.856 (at 589 nm, middle principal value).", "Measured on LaBO3 (Pnma): refractive index 1.877 (powder, at 589 nm, middle principal value, grain immersion in white light)."], "ground_state": {"method": "r²SCAN", "program": "dft", "energy_above_hull_meV_per_atom": 81, "magnetic_order": "none"}, "notes_on_the_results": {"notes": ["Every transition is moved up by 1.62 eV, which makes the least direct gap 6.45 eV, as in HSE06. The band gap in HSE06 is 5.72 eV, and without phonons nothing is absorbed between the two.", "The transition across r²SCAN's least direct gap, at the zone-boundary point k = (0, 0, 1.5), is weak: its Kane energy 2|p|²/m is 0.35 eV, as a mean over polarisations (0.53 across c and 0.00 along c). That is summed over the 3 transitions within about 0.03 eV of the lowest. The first transition at that point whose mean Kane energy is 1 eV or more lies 2.44 eV higher.", "Some polarisation reaches 1 per μm at 6.46 eV, and at 6.78 eV all of them do, a spread of 0.33 eV. By axis, it is first reached at 6.46 eV across c and 6.78 eV along c.", "Up to 13 eV, the mean ε₂, smoothed by 0.1 eV, has peaks of 3.3 at 8.3 eV, 6.5 at 10.5 eV and 5.3 at 11.6 eV.", "The onsets share the error of HSE06's gap. In our tests on crystals other than halides to which it gave 4 to 6 eV, HSE06 missed 14 measured band gaps by 0.4 eV on average, nearly always too narrow, and 28 edges of absorption by as much, either way.", "The remaining notes are on the crystal's structure and ground state.", "The crystal lies 81 meV per atom above another structure of this formula, a measured one (COD 2208746) in space group Pnma."]}, "run_times": {"this_property": ["HSE06 single point with band energies (5 atoms, 108 k-points, bands at 3 k-points): 7 s on 16 vCPUs (Intel Xeon).", "r²SCAN single point with independent-particle optics (5 atoms, 7×7×7 k-mesh, 43 bands, k·p interpolation between the k-points): 26 s on 4 vCPUs (Intel Xeon).", "r²SCAN single point with independent-particle optics (5 atoms, 7×7×7 k-mesh, 1 k-point for the optics, 22 empty bands): 9 s on 4 vCPUs (Intel Xeon).", "Together these used 4.2 vCPU-minutes."]}}